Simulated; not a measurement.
{"formula": "RaTcH9", "space_group": "P6_3/mmc", "property": "electric field gradients and quadrupole couplings", "method": {"name": "r²SCAN", "program": "dft", "known_error": "In our tests on 74 crystals, 83 quadrupole couplings of various elements lay typically 10% from the measured ones, and within 25% four times in five, though small ones can be far off."}, "notes": ["The gradients are for atoms at rest. Vzz is the tensor's principal value of largest size. A coupling is the size of eQVzz/h, for the isotope's tabulated quadrupole moment Q (Stone, IAEA, INDC(NDS)-0833, 2021). A site's number counts its element's sites in the structure's order.", "We haven't compared a gradient at Ra with measurement, so the known error doesn't cover it.", "Our tests had no ²H.", "The values leave out spin–orbit coupling.", "The remaining notes are on the crystal's structure and ground state.", "Nearly all the compounds of Ra from which the hull is built are copies of like elements' compounds, so a missing competing phase is likelier than usual.", "The gap in r²SCAN is typically 20 to 30% too narrow, by our tests."], "structure": {"cell": {"a": 5.325, "c": 9.906}, "sites": [["Ra", "2a", 0, 0, 0], ["Tc", "2c", "1/3", "2/3", 0.25], ["H", "6h", 0.1555, 0.311, 0.25], ["H", "12k", 0.4632, 0.9264, 0.1308]], "relaxed_in": "r²SCAN", "starting_structure": "a guess, made by putting other elements into another crystal's structure, with its cell estimated from like compounds, by learned potentials and a fit to DFT's volumes"}, "values": {"sites": {"Ra": {"Vzz_1e21_V_per_m2": -6.74, "asymmetry": 0.0}, "Tc": {"Vzz_1e21_V_per_m2": 1.61, "asymmetry": 0.0, "isotope": "99Tc", "quadrupole_coupling_size_MHz": 5.03, "highest_NQR_line_MHz": 0.839}, "H1": {"Vzz_1e21_V_per_m2": 1.31, "asymmetry": 0.22, "Vzz_axis": "at right angles to c (towards a neighbouring Tc)", "isotope": "2H", "quadrupole_coupling_size_MHz": 0.09, "highest_NQR_line_MHz": 0.073}, "H2": {"Vzz_1e21_V_per_m2": 1.11, "asymmetry": 0.15, "Vzz_axis": "towards a neighbouring Tc", "isotope": "2H", "quadrupole_coupling_size_MHz": 0.077, "highest_NQR_line_MHz": 0.061}}}, "ground_state": {"method": "r²SCAN", "program": "dft", "energy_above_hull_meV_per_atom": 0, "magnetic_order": "none"}, "run_times": {"this_property": ["r²SCAN single point with electric field gradients (22 atoms, 196 k-points): 15 s on 4 vCPUs (Intel Xeon)."]}}